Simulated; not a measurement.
{"formula": "Ir2PdSn4", "space_group": "R-3m", "property": "electric field gradients and quadrupole couplings", "method": {"name": "r²SCAN", "program": "our DFT code", "known_error": "These runs use's own PAW data, which differ from the ground state's."}, "notes": ["The gradients are for atoms at rest. Vzz is the tensor's principal value of largest size. A coupling is the size of eQVzz/h, for the isotope's tabulated quadrupole moment Q (Stone, IAEA, INDC(NDS)-0833, 2021). A site's number counts its element's sites in the structure's order.", "Spin–orbit coupling is left out, which can move the gradients at and beside Ir and Sn. In our tests it moved some heavy elements' by next to nothing, and Bi's in Bi₂Se₃ by over half."], "caution": "Some of these results are doubtful; see the notes after them.", "structure": {"cell": {"a": 4.204, "c": 28.242}, "sites": [["Ir", "6c", 0, 0, 0.0982], ["Pd", "3a", 0, 0, 0], ["Sn", "6c", 0, 0, 0.1984], ["Sn", "6c", 0, 0, 0.3826]], "relaxed_in": "r²SCAN", "starting_structure": "a calculated one from the Alexandria database"}, "values": {"sites": {"Ir": {"Vzz_1e21_V_per_m2": -17.7, "asymmetry": 0.0, "Vzz_axis": "along c (along its bonds to Pd and Sn)", "isotope": "191Ir", "quadrupole_coupling_size_MHz": 349, "highest_NQR_line_MHz": 175}, "Pd": {"Vzz_1e21_V_per_m2": -11.3, "asymmetry": 0.0, "isotope": "105Pd", "quadrupole_coupling_size_MHz": 181, "highest_NQR_line_MHz": 54.2}, "Sn1": {"Vzz_1e21_V_per_m2": 1.79, "asymmetry": 0.0}, "Sn2": {"Vzz_1e21_V_per_m2": 10.7, "asymmetry": 0.0}}}, "ground_state": {"method": "r²SCAN", "program": "our DFT code", "energy_above_hull_meV_per_atom": 33, "magnetic_order": "none"}, "notes_on_the_results": {"notes": ["By Löwdin's projections in our DFT code, Ir's d orbitals hold 8.25 electrons, and dxy + dx²−y² − (dxz + dyz)/2 − dz² is +0.05, with z along the axis of Vzz. These counts move charge from anions to cations, so they compare only between sites with like neighbours, and to about 0.03 electron. A positive imbalance makes Vzz more positive, but uneven p orbitals, which aren't counted, often outweigh it.", "The gradient at Pd is what is left of large parts that cancel. In our repeats of gradients over 0.3 × 10²¹ V/m² that passed our other checks, our DFT code's and VASP's sizes differed by over a quarter at 3 of 36 sites of Pd.", "The gradient at Ir is less sure than the known error says.", "At Pd, Sn1 and Sn2, a coarser mesh of k-points may change the gradient by up to a quarter, or by 0.04 × 10²¹ V/m² where it is small."]}, "run_times": {"this_property": ["Our DFT code, r²SCAN single point with electric field gradients (7 atoms, 3,267 k-points): 91 s on 4 vCPUs (Intel Xeon).", "Our DFT code, r²SCAN single point with electric field gradients on a coarser k-mesh as a check (7 atoms, 1,350 k-points): 71 s on 4 vCPUs (Intel Xeon).", "Our DFT code, r²SCAN single point (7 atoms, 722 k-points): 41 s on 4 vCPUs (Intel Xeon).", "Together these used 14 vCPU-minutes."]}}